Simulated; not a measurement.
{"formula": "MoFe3", "space_group": "Fm-3m", "property": "magnetocrystalline anisotropy and orbital moments", "method": {"name": "r²SCAN with spin–orbit coupling, by second variation with a local stand-in for r²SCAN's exchange–correlation kernel in the spins' response", "program": "dft", "known_error": "We haven't tested its orbital moments against measurements."}, "notes": ["Orbital moments are means over a site's atoms, within atomic spheres, in second variation, and positive where parallel to the atom's spin.", "The finest k-mesh has 729 points, with 41 empty bands and a smearing of 0.1 eV.", "An element's sites are numbered as they come in the structure.", "The remaining notes are on the crystal's structure and ground state.", "r²SCAN puts the magnetic metals Cr, Fe and Co too low in energy beside many of their compounds, so one that has been made can seem unstable, most of all where that element is among its competing phases.", "r²SCAN can give a metal moments that are too large, or that the real one lacks, and can choose the wrong order."], "values": {"anisotropy_constant_MJ_per_m3": null, "spin_magnetisation_T": 1.56, "orbital_moments_μB": {"spins along a": {"Mo": 0.005, "Fe1": 0.051, "Fe2": 0.047}}}, "structure": {"cell": {"a": 5.861}, "sites": [["Mo", "4a", 0, 0, 0], ["Fe", "4b", 0.5, 0.5, 0.5], ["Fe", "8c", 0.25, 0.25, 0.25]], "relaxed_in": "r²SCAN", "starting_structure": "a calculated one from the Open Quantum Materials Database"}, "ground_state": {"method": "r²SCAN", "program": "dft", "energy_above_hull_meV_per_atom": 118, "magnetic_order": "ferrimagnetic"}, "notes_on_the_results": {"notes": ["Spin–orbit coupling is added to the collinear state by second variation. In r²SCAN the spin moments within atomic spheres are Mo −0.51, Fe1 2.82, Fe2 2.45 μB.", "The crystal and its order are cubic, so to second order in the coupling no direction is favoured. The fourth-order constant that is left isn't calculated. In a metal it is usually some hundredths of a MJ/m³, but can be much more where an atom has a large orbital moment."]}, "run_times": {"this_property": ["r²SCAN single point with force-theorem magnetic anisotropy (4 atoms, 9×9×9 k-mesh, spin-polarised): 21 s on 4 vCPUs (Intel Xeon)."]}}